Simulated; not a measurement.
{"formula": "KNa4GaO4", "space_group": "Pbca", "property": "relaxed structure and formation energy", "method": {"name": "r²SCAN", "program": "dft", "known_error": "On oxides and halides in our tests, it missed measured formation enthalpies by 0.07 eV per atom and volumes by 1% on average. Its competing phases and elements may have used any of our builds. Put on one zero, their energies agreed within 0.13 meV per atom in nine of ten, but about one magnetic run in fifty ended in another state."}, "notes": ["A learned potential took the relaxation's first steps, and DFT finished it. No distortion of lower symmetry was looked for, except any that an order of spins or orbitals brings, so the crystal may be unstable against one.", "The hull is built from a list of measured and predicted phases of these elements, in the same method. Most of those were relaxed by a learned potential and then loosely by DFT, which in a few left the potential's cell as it was.", "A label such as Na1 counts that element's sites, in the structure's order.", "The formation energy is relative to bcc K, bcc Na, α-Ga and O₂ molecules.", "Our list of phases has no other structure of this formula, so none was compared.", "The gap in r²SCAN is typically 20 to 30% too narrow, by our tests."], "structure": {"cell": {"a": 5.936, "b": 18.667, "c": 10.432}, "sites": [["K", "8c", 0.0902, 0.0036, 0.1559], ["Na", "8c", 0.0674, 0.7484, 0.0744], ["Na", "8c", 0.0774, 0.6778, 0.3249], ["Na", "8c", 0.0964, 0.0668, 0.4436], ["Na", "8c", 0.1084, 0.1444, 0.6959], ["Ga", "8c", 0.2018, 0.1285, 0.9628], ["O", "8c", 0.1113, 0.6253, 0.5366], ["O", "8c", 0.1634, 0.5496, 0.8853], ["O", "8c", 0.201, 0.636, 0.1335], ["O", "8c", 0.2084, 0.7098, 0.8706]], "relaxed_in": "r²SCAN", "before_relaxation": {"source": "a calculated one from the Materials Project", "space_group": "Pbca", "cell": {"a": 6.038, "b": 18.919, "c": 10.662}, "sites": [["K", "8c", 0.0903, 0.0024, 0.1576], ["Na", "8c", 0.061, 0.7469, 0.0703], ["Na", "8c", 0.0775, 0.6776, 0.3237], ["Na", "8c", 0.0957, 0.0667, 0.4455], ["Na", "8c", 0.1106, 0.1468, 0.6947], ["Ga", "8c", 0.1998, 0.1281, 0.9626], ["O", "8c", 0.1123, 0.626, 0.5357], ["O", "8c", 0.166, 0.5493, 0.8858], ["O", "8c", 0.2017, 0.636, 0.1322], ["O", "8c", 0.2091, 0.7095, 0.871]]}}, "values": {"formation_energy_eV_per_atom": -1.705, "energy_above_hull_meV_per_atom": 0, "cohesive_energy_eV_per_atom": 3.64, "band_gap_eV": 3.2, "gap_is_direct": true, "least_direct_gap_eV": 3.2, "density_g_per_cm3": 3.04, "volume_Å3_per_atom": 14.45, "magnetic_order": "none", "dimensions_of_bonding": 3, "is_polar": false, "nearest_neighbours_Å": {"Ga–O": 1.86, "Na–O": 2.27, "K–O": 2.63}, "neighbours": {"K": "6 O (4 at 2.63 to 2.78 and 2 at 3.26 to 3.29 Å), 2 Ga at 3.15 and 3.26 Å and 7 Na at 3.18 to 3.41 Å [1 more O at 3.57 Å]", "Na1 and Na2": "4 O at 2.27 to 2.42 Å [NaO₄, with angles of 77 to 153°]", "Na3": "4 O at 2.27 to 2.38 Å [NaO₄, with angles of 81 to 124°]", "Na4": "5 O (4 at 2.35 to 2.54 and 1 at 2.98 Å) and 2 Ga at 2.85 and 2.94 Å [1 more O at 3.10 Å]", "Ga": "4 O (2 at 1.86, 1 at 1.87 and 1 at 1.88 Å) [GaO₄ tetrahedron, angles 107 to 114°]", "O1": "1 Ga at 1.86 Å, 4 Na at 2.27 to 2.42 Å and 2 K at 2.71 and 3.26 Å", "O2": "1 Ga at 1.86 Å, 4 Na (3 at 2.29 to 2.54 and 1 at 2.98 Å) and 2 K at 2.63 and 2.75 Å", "O3": "1 Ga at 1.88 Å, 4 Na (1 at 2.27, 2 at 2.33 and 1 at 2.41 Å) and 1 K at 2.78 Å", "O4": "1 Ga at 1.87 Å and 5 Na at 2.29 to 2.45 Å"}, "shortest_distances_of_other_pairs_Å": {"Na–Ga": 2.79, "Na–Na": 2.93, "K–K": 3.43}, "lowest_mixture_of_other_formulas": [{"formula": "Na5GaO4", "space_group": "Pbca", "share_of_atoms": 0.5, "formation_energy_eV_per_atom": -1.703, "structure_is_from": "the Materials Project"}, {"formula": "K2Na3GaO4", "space_group": "Pnnm", "share_of_atoms": 0.5, "formation_energy_eV_per_atom": -1.691, "structure_is_by_analogy": true}], "energy_above_that_mixture_meV_per_atom": -8}, "notes_on_the_results": {"notes": ["Through its 4 to 5 O, each Na shares edges with 1 to 3 Na and 1 to 2 Ga, and corners with 8 to 12 Na (Na–O–Na 79 to 167°) and 0 to 2 Ga. Through its 4 O, Ga shares edges with 6 Na, and corners with 5 Na. That count leaves out K.", "The relaxed crystal is itself among the listed phases, one from the Materials Project, and the Materials Project or the COD lists a sample in its space group.", "No moments survive from a start with parallel spins.", "The band gap is direct, at Γ."]}, "run_times": {"relaxation_and_ground_state": ["The learned potential PET-MAD, first guess at the structure, which DFT may not use (80 atoms): 10 s on 4 vCPUs (AMD EPYC).", "r²SCAN single point, 2 runs (80 atoms): 24 s (8 k-points, spin-polarised) and 25 s (36 k-points) on 16 vCPUs (Intel Xeon).", "r²SCAN relaxation (80 atoms, 8 k-points, 5 steps): 25 s on 16 vCPUs (Intel Xeon).", "r²SCAN single point with band energies, 2 runs (80 atoms, 8 k-points): 21 s (bands at 4 k-points) and 35 s (bands at 39 k-points) on 16 vCPUs.", "Together these used 35 vCPU-minutes."]}}